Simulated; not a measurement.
{"formula": "YPd4CuZn2", "space_group": "R-3m", "property": "orbital make-up of the electronic states", "method": {"name": "r²SCAN, with Löwdin's projections of the states", "program": "our DFT code", "known_error": "In our tests on 61 crystals, our DFT code and VASP agreed within 0.05 eV on a centre and 1 point on a share nine times in ten, but another choice of orbitals often changes a share by 10 to 60% of itself, and typically moves a centre by 0.1 eV, or by 0.3 for an early metal's d and 0.7 for a metal's p."}, "notes": ["Our DFT code projects the states on free atoms' orbitals, made orthogonal by Löwdin's method, and our own script averages over energy, so counts and shares are approximate.", "A shell's centre is the mean energy of the middle 80% of its filled states, over all its element's atoms, and its marks are the means around their 10% and 90% points. Its count includes its share of the bonds, so a formally empty shell has one too.", "In our tests against measurement (in arXiv:1505.05245 and arXiv:2007.11150), r²SCAN put the d states of Zn and Cd 1.6 to 3.2 eV too high.", "Energies are from the Fermi level, and states are counted down to −12 eV, or −17 for Y 4d and Zn 3d. A shell may have gaps between its marks, so its centre is a mean and needn't be a level. Weight in a distant band can pull a mark far out, and the centre too.", "Densities of states are of both spins, and are converged to about 5%, except beside narrow peaks and in dips. Those at the Fermi level are averaged over about 0.1 eV, so beside a steep edge they take in its tail.", "The d shell of Y is wide enough to take in part of the neighbours' states, so its weight in the filled states and at the Fermi level can be too high."], "caution": "Some of these results are doubtful; see the notes after them.", "structure": {"cell": {"a": 4.316, "c": 23.608}, "sites": [["Y", "3a", 0, 0, 0], ["Pd", "6c", 0, 0, 0.1271], ["Pd", "6c", 0, 0, 0.3945], ["Cu", "3b", 0, 0, 0.5], ["Zn", "6c", 0, 0, 0.2397]], "relaxed_in": "r²SCAN", "starting_structure": "a calculated one from the Alexandria database"}, "values": {"filled_shells": {"Y 4d": {"electrons_per_atom": 2.1, "centre_eV": -2.81, "lower_mark_eV": -5.5, "upper_mark_eV": -0.4}, "Pd 4d": {"electrons_per_atom": 9.5, "centre_eV": -3.24, "lower_mark_eV": -4.9, "upper_mark_eV": -1.7}, "Cu 3d": {"electrons_per_atom": 9.8, "centre_eV": -2.5, "lower_mark_eV": -4.2, "upper_mark_eV": -1.5}, "Zn 3d": {"electrons_per_atom": 10.0, "centre_eV": -7.34, "lower_mark_eV": -7.5, "upper_mark_eV": -6.7}}, "states_at_the_fermi_level_per_eV_per_atom": 0.42, "mean_states_per_eV_per_atom_in_ranges_from_the_fermi_level": {"−1.5 to 0 eV": 0.41, "−0.3 to 0 eV": 0.39, "0 to 0.3 eV": 0.4, "0 to 1.5 eV": 0.41}, "shares_at_the_fermi_level_percent": {"Pd 4d": 24, "Y 4d": 21, "Cu 3d": 3, "Zn 3d": 1, "the rest": 51}, "states_at_the_fermi_level_per_eV_per_atom_of_its_element": {"Y 4d": 0.72, "Pd 4d": 0.2, "Cu 3d": 0.11, "Zn 3d": 0.009}}, "ground_state": {"method": "r²SCAN", "program": "our DFT code", "energy_above_hull_meV_per_atom": 94, "magnetic_order": "none"}, "notes_on_the_results": {"notes": ["Within 1.5 eV of the Fermi level the density of states, per eV and atom and averaged over about 0.1 eV, is highest (1.45) at the lower end of that range. Within 1.5 eV of the Fermi level it is lowest (0.25) at −0.95 eV.", "The rest of the states lies in shells that aren't named, such as most elements' outer s, or in no orbital, as between the atoms. At the Fermi level it is so large that the named shells are a poor description. Most metals' empty p shells aren't projected on, so their neighbours' counts and shares take in part of that weight."]}, "run_times": {"this_property": ["Our DFT code, r²SCAN single point with density of states (8 atoms, 10×10×10 k-mesh, 18×18×18 k-mesh for the density of states): 27 s on 16 vCPUs (AMD EPYC)."]}}